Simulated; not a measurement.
{"subject": "Diffusion of one Rh adatom on monolayer 1T-SnS₂", "series": ["Adatoms on monolayer 1T-SnS₂, in which the adatom changes", "Rh adatoms on free-standing monolayers, in which the monolayer changes"], "substrate": "The cell has Sn₁₆S₃₂ and one adatom, in 14.62 × 14.62 Å at 60°, and is 18.4 Å high. The sheet is free-standing, with no atom held, and its unstrained r²SCAN+rVV10 lattice constant is 3.655 Å. The clean slab was relaxed in each semilocal method, also from one random shake, which found nothing lower by over 0.02 eV.", "method": {"r²SCAN+rVV10": "Plane-wave PAW in the DFT code, with a cutoff of 450 eV (the middle of a smooth one), 2 × 2 k-points centred on Γ, Gaussian smearing of 0.01 eV extrapolated to zero, and a dipole correction. Spin is collinear, with a free moment. Each site and saddle is converged to 0.03 eV/Å on DFT's own forces, and each saddle's DFT curvature along its path is negative or nearly zero, unless a doubt says otherwise. Forces had an SCF tolerance of 1e-6 eV an atom, which is looser than the default. Each energy had the default, and the program's search for lower electronic states.", "rev-vdW-DF2": "Converged in the same way at its own lattice constant (+0.8%), with a cutoff of 420 eV. Its points began at r²SCAN+rVV10's, and it had no search of its own for other sites or paths.", "PBEsol": "Converged in the same way at its own lattice constant (-0.3%), with a cutoff of 420 eV. Its points began at r²SCAN+rVV10's, and it had no search of its own for other sites or paths.", "HSE06+D3(BJ)": "Single points on r²SCAN+rVV10's structures, at 420 eV, with the search for lower electronic states. D3 has its published weights, under which its coefficients can jump along a path, so the barriers are HSE06's without it. Only each route's highest saddle was repeated.", "search": "The learned potential PET-MAD-S v1.6.0 and then PET-OMat-S v1.0.0, corrected to this case's 23 r²SCAN+rVV10 points, proposed the structures. From 8 unlike places it found 2 sites and traced 2 paths between sites. Exchange with the surface's atoms isn't covered. Every energy here is DFT's, but which sites a saddle joins, and the stability of each point in other directions, rest on that corrected potential.", "left_out": "The energies have no zero-point or thermal part, and no spin–orbit coupling. The cell is neutral, and the surface has no defects but those named."}, "known_errors": ["Against 87 measured barriers on flat faces, mostly of metals, r²SCAN+rVV10's median error is 26% (0.08 eV), more often too high than too low, which misses our mark of 20%. Between cases that share an adatom or a substrate and differ by over 0.1 eV, it has the right order in 169 of 186 pairs, with a mean error of 47% of the mean difference. The measurements have errors too, and those of different laboratories sometimes differ severalfold. Only 9 of them aren't on metals (Ge(001), Si(001), TiO2(110), graphene), and there the median error is 31% (0.09 eV), or 26% in PBEsol.", "Against 26 measured adsorption energies of metal atoms, nearly all on metals, r²SCAN+rVV10's median error is 26% (0.53 eV; always guessing the measured median gives 15%), and it binds too strongly in 21. That misses our mark of 10%.", "A harder search from other starts, begun on another potential, was made for 10 random cases of this sort. It changed 1 of 8 barriers by over 0.03 eV (+0.03 eV), and 1 more had a value in only one of the searches. Rearranged structures are only met by chance, and it met one over 0.1 eV below the usual search's lowest in none of those cases. In one its lowest site was 0.4 eV (15%) higher.", "In 5 random cases on sheets, a wider cell changed barriers by a mean of 0.01 eV (2% of their mean size) and at most 0.02 eV, and adsorption energies by a mean of 0.03 eV (1% of their mean size) and at most 0.08 eV. In 1 case the larger cell gave no barrier."], "meanings": "An adsorption energy is from the clean slab and the free atom, and is negative where the atom binds. A barrier for hopping is the highest saddle on the lowest route that was found from the adatom's lowest site to a copy of it, less that site's energy. A structure counts as rearranged, and not as a site, if an atom of the slab has left its place, or if the adatom lies over 2 Å below where it would touch the slab from above (by covalent radii).", "doubts": ["Some of these results are doubtful; see the notes after them."], "energies_eV": {"barrier for hopping, in the easiest direction": {"r²SCAN+rVV10": 1.697, "rev-vdW-DF2": 1.615, "PBEsol": 1.651, "HSE06": 1.651}, "adsorption energy": {"r²SCAN+rVV10": -4.638, "rev-vdW-DF2": -5.165, "PBEsol": -5.708, "HSE06+D3(BJ)": -4.248}}, "agreement_between_methods": ["The barrier for hopping spans 0.082 eV among these 4 methods, or 5% of their mean size.", "The adsorption energy spans 1.460 eV among these 4 methods, or 30% of their mean size.", "They agree on the sign of each energy that more than one of them gives."], "rates_per_second": {"about": "At 25, 100, 250 and 400 °C, for crossing one copy of that saddle from the site that its barrier counts from, by transition-state theory with no tunnelling or recrossing. Every method takes r²SCAN+rVV10's prefactors, which treat the adatom alone, on a held slab, as a quantum harmonic oscillator. The prefactors haven't been checked against measurements, and an error of 0.1 eV in a barrier changes a rate 49-fold at 25 °C and 5.6-fold at 400 °C.", "hopping, in the easiest direction": {"prefactor": "8.4e12, 8.2e12, 8.1e12, 8.0e12 (from vibrations of 4.7, 5.8 and 6.2 THz at the site, and 4.1 and 5.2 THz across the saddle)", "r²SCAN+rVV10": "1.7e-16, 9.9e-11, 3.6e-4, 1.6e0", "rev-vdW-DF2": "4.2e-15, 1.3e-9, 2.2e-3, 6.5e0", "PBEsol": "1.0e-15, 4.1e-10, 1.0e-3, 3.5e0", "HSE06": "1.0e-15, 4.1e-10, 1.0e-3, 3.5e0", "fastest_over_slowest": "24, 13, 6.2, 4.1"}}, "routes_in_r²SCAN+rVV10": {"barrier for hopping, in the easiest direction": "Routes of this height span the whole plane. On the corrected potential one of them has 2 moves, of 2.2 and 2.4 Å, and advances by (-1.8, 3.2) Å."}, "sites_and_saddles_in_r²SCAN+rVV10": {"lowest site": {"nearest_neighbours_A": "2 S at 2.28, 1 S at 2.29, 1 Sn at 2.45", "height_over_the_clean_slab's_outermost_atom_A": 0.16, "most_displaced_atom_of_the_slab": "Sn, by 0.82 Å", "adatom's_Bader_charge_e": 0.16, "adatom's_Hirshfeld_moment_muB": 0.56, "cell's_moment_muB": 1.0, "highest_filled_and_lowest_empty_level_at_the_sampled_k_points_from_the_vacuum_eV": {"r²SCAN+rVV10": [-5.86, -5.26], "HSE06+D3(BJ)": [-6.13, -4.98]}, "atoms_around_the_adatom_A": "Rh 0.00 0.00 0.00; S -2.07 0.93 -0.05; S 2.07 0.95 -0.04; S -0.02 -2.29 -0.10; Sn -0.01 -0.13 -2.45; Sn 1.86 3.01 -1.58; Sn -1.88 3.01 -1.58; S -0.01 2.14 -3.27; S 1.96 -1.27 -3.26; S -0.01 4.02 -0.14; S -1.98 -1.27 -3.27; Sn 3.70 -0.13 -1.63; Sn -3.72 -0.13 -1.64; Sn 1.81 -3.33 -1.57; Sn -1.83 -3.33 -1.58"}, "saddle of the hop": {"energy_over_the_lowest_site_eV": 1.697, "place": "0.4 Å from the site above a chalcogen of the lower plane", "nearest_neighbours_A": "2 S at 2.29, 1 S at 2.36, 1 Sn at 3.00", "height_over_the_clean_slab's_outermost_atom_A": 1.03, "most_displaced_atom_of_the_slab": "S, by 0.36 Å", "adatom's_Bader_charge_e": 0.33, "adatom's_Hirshfeld_moment_muB": 0.97, "cell's_moment_muB": 1.0, "highest_filled_and_lowest_empty_level_at_the_sampled_k_points_from_the_vacuum_eV": {"r²SCAN+rVV10": [-5.3, -5.12], "HSE06+D3(BJ)": [-5.34, -4.91]}, "adatom's_rough_share_of_the_motion_along_the_path": 0.53, "atoms_around_the_adatom_A": "Rh 0.00 0.00 0.00; S 1.98 -0.55 -1.03; S -1.98 -0.55 -1.03; S 0.00 2.15 -0.97; Sn 0.00 -1.68 -2.49; Sn 1.89 1.47 -2.62; Sn -1.89 1.47 -2.62; S 0.00 -3.74 -1.01; S 0.00 0.33 -4.01"}, "other site 1": {"energy_over_the_lowest_site_eV": 1.33, "place": "the site above a chalcogen of the lower plane", "nearest_neighbours_A": "3 S at 2.30", "height_over_the_clean_slab's_outermost_atom_A": 1.22, "most_displaced_atom_of_the_slab": "S, by 0.21 Å", "adatom's_Bader_charge_e": 0.4, "adatom's_Hirshfeld_moment_muB": 0.96, "cell's_moment_muB": 1.5, "atoms_around_the_adatom_A": "Rh 0.00 0.00 0.00; S -1.66 -0.96 -1.26; S 0.00 1.92 -1.26; S 1.66 -0.96 -1.26; Sn 1.84 1.06 -2.89; Sn -1.84 1.06 -2.89; Sn 0.00 -2.13 -2.89"}}, "clean_surface": {"band_edges_on_a_Γ_centred_3x3_mesh_from_the_vacuum_eV": {"r²SCAN+rVV10": [-7.12, -5.16], "HSE06+D3(BJ)": [-7.41, -4.94]}, "the_same_at_the_k_points_of_the_adatom's_runs,_which_can_miss_the_edges": {"r²SCAN+rVV10": [-7.12, -5.16], "HSE06+D3(BJ)": [-7.41, -4.94]}}, "free_atom": {"moment_muB": {"r²SCAN+rVV10": 3.0, "rev-vdW-DF2": 3.0, "PBEsol": 3.0, "HSE06+D3(BJ)": 3.0}}, "notes_on_the_results": {"doubts": ["In r²SCAN+rVV10 the other site 1 has partly filled or nearly touching levels, so the energy and moment there may depend on the cell and the k-mesh, and no polaron was sought."]}, "run_times": ["r²SCAN+rVV10 scan of a sheet's lattice constant in the DFT code (3 atoms): 14 s on 8 vCPUs (AMD EPYC).", "r²SCAN+rVV10 relaxation of a clean slab (48 atoms): 58 s on 16 vCPUs (AMD EPYC).", "search for sites and paths on the learned potential PET-MAD-S v1.6.0 (49 atoms): 75 s on 8 vCPUs (Intel Xeon).", "r²SCAN+rVV10 single points that steer the search in the DFT code, 5 runs (49 atoms): 14 to 19 s each on one H100.", "search for sites and paths on the learned potential PET-OMat-S v1.0.0, corrected to the DFT points so far, 3 runs (49 atoms): 310 to 557 s each on 8 vCPUs (AMD EPYC, Intel Xeon).", "r²SCAN+rVV10 points that settle a minimum, and its search for lower states, in the DFT code, 2 runs (49 atoms): 31 to 45 s each on one H100.", "r²SCAN+rVV10 points that settle a saddle, and its search for lower states, in the DFT code (49 atoms): 60 s on one H100.", "r²SCAN+rVV10 single point of a clean slab, with the search for lower states, in the DFT code (48 atoms): 44 s on 16 vCPUs (AMD EPYC).", "r²SCAN+rVV10 states of a free atom in the DFT code (1 atoms): 35 s on 8 vCPUs (AMD EPYC).", "r²SCAN+rVV10 single point of a clean slab, for its band edges, in the DFT code (48 atoms): 8 s on one H200.", "r²SCAN+rVV10 single points for the adatom's vibrations in the DFT code, 2 runs (49 atoms): 20 to 26 s each on one H100.", "rev-vdW-DF2 scan of a sheet's lattice constant in the DFT code (3 atoms): 21 s on 8 vCPUs (AMD EPYC).", "rev-vdW-DF2 relaxation of a clean slab, 2 runs (48 atoms): 14 to 67 s each on 16 vCPUs (AMD EPYC).", "rev-vdW-DF2 single point of a clean slab, with the search for lower states, in the DFT code (48 atoms): 38 s on 16 vCPUs (AMD EPYC).", "rev-vdW-DF2 states of a free atom in the DFT code (1 atoms): 26 s on 8 vCPUs (AMD EPYC).", "rev-vdW-DF2 points that settle a minimum, and its search for lower states, in the DFT code (49 atoms): 37 s on one H100.", "rev-vdW-DF2 points that settle a saddle, and its search for lower states, in the DFT code (49 atoms): 33 s on one H100.", "PBEsol scan of a sheet's lattice constant in the DFT code (3 atoms): 15 s on 8 vCPUs (AMD EPYC).", "PBEsol relaxation of a clean slab, 2 runs (48 atoms): 8 to 37 s each on 16 vCPUs (AMD EPYC).", "PBEsol single point of a clean slab, with the search for lower states, in the DFT code (48 atoms): 32 s on 16 vCPUs (AMD EPYC).", "PBEsol states of a free atom in the DFT code (1 atoms): 15 s on 8 vCPUs (AMD EPYC).", "PBEsol points that settle a minimum, and its search for lower states, in the DFT code (49 atoms): 33 s on one H100.", "PBEsol points that settle a saddle, and its search for lower states, in the DFT code (49 atoms): 30 s on one H100.", "HSE06+D3(BJ) single point of a clean slab, with the search for lower states, in the DFT code (48 atoms): 22 s on one H200.", "HSE06+D3(BJ) states of a free atom in the DFT code (1 atoms): 34 s on 8 vCPUs (AMD EPYC).", "HSE06+D3(BJ) single point of a clean slab, for its band edges, in the DFT code (48 atoms): 8 s on one H200.", "HSE06+D3(BJ) single points, with the search for lower states, in the DFT code (49 atoms): 48 s on one H100."]}